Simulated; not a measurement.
{"step": "SiF2I* → SiF2* + I*", "face": "NiSi(111)", "about": "Part of a network of reactions for the thermal atomic layer deposition of NiSi on itself. The slab was cut from the crystal at rev-vdW-DF2's lattice (a = 5.156, b = 3.364, c = 5.600 Å), and is 8.2 Å thick, with its lowest 57% of atoms held and Ni and Si outermost. In rev-vdW-DF2 it had the lowest surface energy, by only 1 to 3%, of 39 endings of 9 low-index faces that aren't polar, each in its smallest cell, at chemical potentials midway between those of the film's equilibria with its two neighbouring solids. In rev-vdW-DF2's tests of this slab with Cl, CO and an adatom, a finer k-mesh than the energies' moved an energy of adsorption by up to 0.01 eV (0.8%), a wider cell (where the site was the same) by 0.009 eV (0.7%), and more held layers by 0.03 eV (2.3%), where the percentages are of those energies' mean size.", "method": "Plane-wave PAW DFT in our DFT code. rev-vdW-DF2 made the structures and vibrations, from starts that learned potentials proposed, and r²SCAN+rVV10, optB88-vdW and RPBE are single points on those structures. optB88-vdW is close kin to rev-vdW-DF2, so their agreement shows little, and RPBE has no dispersion, so it binds large fragments too weakly. A star marks what is adsorbed. Each fragment is alone in its cell on a clean face, where a film that grows is crowded and rough. Energies are electronic, with no zero-point energy unless they say so. The slab is Ni42Si48, with its lowest 51 atoms held, in a cell of 1.16 nm² by 25 Å, with a dipole correction. Its k-mesh is 2×2 shifted for structures and 3×3 shifted for energies, which are extrapolated from a Gaussian smearing of 0.2 eV. Each energy had a search for lower electronic states. rev-vdW-DF2's also tested for a magnet, and the other methods have spin only where it found one. Wavenumbers are with the slab held still, so by the reduced mass the stretch of a bond to one of its atoms is too low, by up to about half where that atom is much the lighter. Reactants and products are each at their lowest found, and apart, from runs that aren't among those timed here. Atoms count as bonded within 1.22 times the sum of their covalent radii plus 0.1 Å, and hollows of different stacking aren't told apart.", "search": "The learned potential PET-MAD began 18 scans and 40 guesses with the bonds half made, and refined the lowest, which it also tried at 24 other places. Another learned potential climbed from 32 copies of the lowest tops. DFT tried 2 of the lowest paths, and a lower one may exist. Moves between sites and conformers are taken to be faster than the step. One calculator jumped between all these structures, which is the likely cause of any warning on its trajectory's energy.", "known_errors": ["Against 15 barriers of small molecules on Ru, Rh, Ir and NiAl, derived from measurements (three are those of functionals that match molecular beams, one of them RPBE), the mean absolute error was 0.41 eV (46% of the mean size) in rev-vdW-DF2, 0.50 (55%) in r²SCAN+rVV10, 0.35 (39%) in optB88-vdW and 0.16 (18%) in RPBE. On average rev-vdW-DF2 put the 7 from the gas 0.56 eV (77%) too low, the 5 splittings on the surface 0.29 eV (31%) too low and the 3 recombinations 0.28 eV (22%) too high. In rev-vdW-DF2, 29 differences between them of over 0.2 eV (0.87 on average) were 58% off, and 86% had the right sign. So rev-vdW-DF2 missed our pass mark (0.2 eV and 25%, with differences under 50% off and 85% right in sign). RPBE met it. Trends between faces are barely tested. No measured case had a halogen, a precursor or a large ligand, or was on Mo or a silicide.", "A random 162 steps were searched again on PET-MAD alone, about three times as hard and from another seed. In rev-vdW-DF2 its top was over 0.1 eV lower (about 14% of a typical barrier) in 24, and that much higher in 11. Only 10 of the lower ones were converged saddles that lead to the products, and those were at most 0.5 eV lower.", "As a test of the program alone, VASP made r²SCAN+rVV10 single points on the same structures for 1099 steps of smaller fragments without spin. Its barriers differed from our DFT code's by a mean 0.004 eV (0.6% of their mean size), and by at most 0.03."], "outcome": "The top is a saddle that was converged on DFT's forces, with a negative curvature along its mode. DFT relaxations from its two sides gave the structures before and after it. Those could stop at 0.05 eV/Å, so either may be a shelf and no true minimum.", "top_above_the_reactants_eV": {"rev-vdW-DF2": 0.18, "r²SCAN+rVV10": 0.11, "optB88-vdW": 0.19, "RPBE": 0.24, "range": "0.13 eV, 72% of their mean size (0.08 eV without RPBE)"}, "reaction_energy_eV": {"rev-vdW-DF2": -0.51, "r²SCAN+rVV10": -0.59, "optB88-vdW": -0.55, "RPBE": -0.61, "range": "0.10 eV, 18% of their mean size (0.08 eV without RPBE)", "signs": "agree"}, "rates": {"about": "By transition-state theory, at kT/h over the highest in free energy of the top and the two sides, with no tunnelling, diffusion or count of equivalent paths. Where two fragments meet, a constant is per site, and is to be multiplied by both coverages. The adsorbate's atoms vibrate harmonically on a rigid slab, with imaginary modes and those under 50 cm⁻¹ raised to that, which understates the entropy of what is loosely bound.", "°C": [200, 300, 400], "forward": {"rev-vdW-DF2_zero_point_change_to_the_top_eV": -0.01, "rev-vdW-DF2_prefactor_over_the_top_at_300_°C_per_s": "2.6e+12", "log10_rate_constant_per_s": {"rev-vdW-DF2": [10.6, 10.9, 11.2], "r²SCAN+rVV10": [11.4, 11.6, 11.7], "optB88-vdW": [10.5, 10.8, 11.1], "RPBE": [10.0, 10.4, 10.7], "range": [1.4, 1.2, 1.0], "range_without_RPBE": [0.9, 0.8, 0.6]}}, "backward": {"rev-vdW-DF2_zero_point_change_to_the_top_eV": -0.01, "rev-vdW-DF2_prefactor_over_the_top_at_300_°C_per_s": "2.9e+12", "log10_rate_constant_per_s": {"rev-vdW-DF2": [5.2, 6.5, 7.4], "r²SCAN+rVV10": [5.1, 6.4, 7.3], "optB88-vdW": [4.7, 6.1, 7.0], "RPBE": [3.5, 5.1, 6.2], "range": [1.7, 1.4, 1.2], "range_without_RPBE": [0.5, 0.4, 0.4]}}}, "in_rev-vdW-DF2": {"apart": {"SiF2I*": "Si to 1 Ni; I to 1 Si", "SiF2*": "Si to 2 Si", "I*": "I to 1 Si"}, "along_the_path": {"before": {"eV_against_the_top_on_the_structures_mesh": -0.08, "parting_Si2–I4_Å": 2.79, "bonded": "Si to 1 Ni; I to 1 Si"}, "top": {"eV_against_the_top_on_the_structures_mesh": 0.0, "parting_Si2–I4_Å": 3.13, "bonded": "Si to 1 Ni and 1 Si; I to 1 Si"}, "after": {"eV_against_the_top_on_the_structures_mesh": -0.17, "parting_Si2–I4_Å": 3.93, "bonded": "Si to 1 Ni and 1 Si; I to 1 Ni and 1 Si"}}, "at_the_top": {"bonds_to_the_slab_Å": {"Si2–Ni(s)": [2.19], "Si2–Si(s)": [2.61], "I4–Si(s)": [2.55]}, "own_bonds_Å": {"F1–Si2": 1.6, "Si2–F3": 1.61, "Si2–I4": 3.13}, "bader_charge_e": -0.22, "bader_charges_e": {"F1": -0.85, "Si2": 1.87, "F3": -0.86, "I4": -0.38}, "work_function_eV": {"clean": 4.92, "with_it": 5.11}, "d_band_centre_of_the_bonded_atoms_when_clean_eV": -2.02, "largest_move_of_a_slab_atom_Å": 0.18, "wavenumbers_cm-1": "26i 36 41 73 116 118 158 180 209 346 802 853", "structure_Å": "F1 0.00 0.00 2.87; Si2 0.53 1.04 1.76; F3 0.91 2.34 2.64; I4 3.52 0.44 2.42; Si(s) 0.97 -0.57 -0.25; Ni(s) -0.47 1.39 -0.15; Si(s) 4.20 0.49 -0.04"}}, "run_times": ["a search for a fragment's poses with the learned potential PET-MAD (94 atoms): 860 s on 16 vCPUs (Intel Xeon).", "a search for a step's saddles with the learned potential PET-MAD (94 atoms): 1,170 s on 16 vCPUs (AMD EPYC).", "rev-vdW-DF2 search for a saddle and its ends in our DFT code, with the learned potential PET-MAD choosing the steps (94 atoms): 626 s on 16 vCPUs (AMD EPYC).", "rev-vdW-DF2 relaxation of a slab in our DFT code (90 atoms): 40 s on 16 vCPUs (AMD EPYC).", "rev-vdW-DF2 single point on a slab in our DFT code, with a search for lower electronic states, 3 runs (90 to 94 atoms): 27 to 437 s each on 16 vCPUs (AMD EPYC, Intel Xeon).", "r²SCAN+rVV10 single point on a slab in our DFT code, with a search for lower electronic states, 2 runs (90 to 94 atoms): 126 to 130 s each on 16 vCPUs (AMD EPYC).", "optB88-vdW single point on a slab in our DFT code, with a search for lower electronic states, 2 runs (90 to 94 atoms): 44 to 59 s each on 16 vCPUs (AMD EPYC).", "RPBE single point on a slab in our DFT code, with a search for lower electronic states, 2 runs (90 to 94 atoms): 29 to 53 s each on 16 vCPUs (AMD EPYC).", "searches for saddles and their ends with a learned potential, and not DFT (94 atoms): 6 s on one shared H100.", "rev-vdW-DF2 force constants of an adsorbate by finite differences in our DFT code (94 atoms): 492 s on 16 vCPUs (Intel Xeon)."]}